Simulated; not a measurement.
{"formula": "NiCuZn5", "space_group": "P4/mmm", "property": "optical response and colour of a metal", "method": {"name": "r²SCAN", "program": "dft", "known_error": "In our tests on 21 metals, its reflectance near 633 nm missed the measured one by 4 percentage points in the median, but by 19 to 28 in copper, TiN and AuAl₂, and in an earlier test by 38 in VN."}, "notes": ["The spectrum is that of independent particles, without local fields or spin–orbit coupling. The free electrons' damping isn't calculated, but taken as 0.1 eV. The transitions between bands are smeared by 0.1 eV, and their lifetimes, which would smooth peaks and dips, are left out.", "A reflectance is a flat surface's at normal incidence, and the colour is that of its mirror reflection in daylight. They and ε are means over polarisations. The film is free-standing and has that mean ε, and the sunlight is AM1.5G. The sphere is far smaller than the wavelength, and a value for a range is a mean over photon energy. The dip is the lowest clear local minimum from 390 to 750 nm, and its place is only rough.", "The lowest plasmon is taken as the first energy at which ε₁ rises through zero with an ε₂ under 2, or under 5 if that zero is sharp. The strongest peak of energy loss can lie far higher. Over 8 eV ε₁ often grazes zero, so the plasmon can be many eV wide, and another zero could have counted. Its energy hasn't been tested against measurement."], "structure": {"cell": {"a": 4.128, "c": 5.659}, "sites": [["Ni", "1a", 0, 0, 0], ["Cu", "1d", 0.5, 0.5, 0.5], ["Zn", "1b", 0, 0, 0.5], ["Zn", "4i", 0, 0.5, 0.2261]], "relaxed_in": "r²SCAN", "starting_structure": "a calculated one from the Alexandria database"}, "values": {"unscreened_plasma_energy_of_free_electrons_eV": 8.17, "least_unscreened_plasma_energy_over_polarisations_eV": 7.8, "polarisation_of_plasmon_and_onset": "none, as they are those of the mean ε", "lowest_plasmon_eV": 12.57, "interband_onset_eV": null, "reflectance_percent": {"450 nm": 57, "550 nm": 55, "633 nm": 73, "650 nm": 76}, "permittivity_at_633_nm": {"ε1": -11, "ε2": 8.7}, "dip_in_reflectance": {"wavelength_nm": 520, "reflectance_percent": 54}, "interband_ε2": {"0.5 eV": 89, "0.75 eV": 33, "1 eV": 17, "1.25 eV": 9.9, "1.5 eV": 6.7, "2 eV": 8.0, "3 eV": 13, "5 eV": 5.2}, "plasmonic_quality_−ε1/ε2_at_633_nm": 1.3, "colour_CIELAB": {"L*": 81, "a*": 10, "b*": 1, "C*": 10}, "sunlight_absorbed_by_an_opaque_piece_percent": 23, "daylight_through_a_10_nm_film_percent": 35, "width_of_hyperbolic_range_eV": 0.0, "absorption_of_a_small_sphere_in_water_um2_per_um3": {"400 to 700 nm": 19, "700 to 1350 nm": 2.0}, "mean_interband_ε2_from_800_to_2500_nm": 25}, "ground_state": {"method": "r²SCAN", "program": "dft", "energy_above_hull_meV_per_atom": 111, "magnetic_order": "none"}, "notes_on_the_results": {"notes": ["The free electrons' plasma energy is 8.17 eV (8.3 across c and 7.8 along c). With the transitions between bands, the lowest plasmon lies at 12.57 eV, where the mean ε₁ rises through zero and ε₂, with the free electrons' part, is 1.0.", "Up to 8 eV, the mean ε₂ of the transitions between bands has a local peak of 14 at 2.6 eV. It is already over 1 at 0.3 eV, the lowest energy that is looked at, so no onset is given. A clear window, in which it stays under 1 just above the plasmon, is looked for only where the plasmon lies under 5 eV.", "At 633 nm, depending on the polarisation, it reflects 74% across c and 72% along c, a contrast of 2 points.", "Between 0.5 and 5 eV, a small sphere of it in water absorbs with its most prominent peak at 2.16 eV, where its cross-section for each volume is 22 μm² per μm³ and ε is −4.8 + 8.8i for the polarisation that absorbs most. By 5 eV that cross-section has risen further, to 98. The sphere's plasmon needs ε₁ near −3.5 and a small ε₂."]}, "run_times": {"this_property": ["r²SCAN single point with independent-particle optics (7 atoms, 640 k-points, 320-point k-mesh for the optics, 87 bands, k·p interpolation between the k-points): 58 s on 4 vCPUs (AMD EPYC)."]}}